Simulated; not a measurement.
{"formula": "Ti2Mn2RuIrSi2", "space_group": "P-4m2", "property": "Mössbauer parameters", "of": {"nucleus": "193Ir"}, "method": {"name": "r²SCAN", "program": "dft", "known_error": "These runs use the DFT code's usual PAW data, as the ground state did."}, "notes": ["The hyperfine field rests on the calculated magnetic order, leaves out its orbital and dipolar parts, which can be as large, and isn't given as a value. It has hardly been tested at this nucleus, and may be several times off.", "Spin–orbit coupling is left out, which can move the gradients at and beside Ir. In our tests it moved some heavy elements' by next to nothing, and Bi's in Bi₂Se₃ by over half.", "The gradients are those of the magnetic state, whose order, uneven filling of the orbitals or slight distortion can give a site a gradient or an asymmetry that the structure's symmetry forbids.", "The remaining notes are on the crystal's structure and ground state.", "r²SCAN can give a metal moments that are too large, or that the real one lacks, and can choose the wrong order."], "values": {"sites": {"Ir": {"isomer_shift_mm_per_s": 0.57, "quadrupole_splitting_mm_per_s": -0.04, "Vzz_1e21_V_per_m2": -0.28, "asymmetry": 0, "Vzz_axis": "along c", "contact_hyperfine_field_T": null}}}, "structure": {"cell": {"a": 4.154, "c": 5.865}, "sites": [["Ti", "2g", 0, 0.5, 0.2452], ["Mn", "1a", 0, 0, 0], ["Mn", "1c", 0.5, 0.5, 0.5], ["Ru", "1b", 0.5, 0.5, 0], ["Ir", "1d", 0, 0, 0.5], ["Si", "2g", 0, 0.5, 0.7546]], "relaxed_in": "r²SCAN", "starting_structure": "a calculated one from the Open Quantum Materials Database"}, "ground_state": {"method": "r²SCAN", "program": "dft", "energy_above_hull_meV_per_atom": 103, "magnetic_order": "ferromagnetic"}, "notes_on_the_results": {"notes": ["The parameters are for atoms at rest. Velocities are for the γ ray of 73 keV. The splitting has the sign of eQVzz, for the ground level's tabulated quadrupole moment Q of +751 mb (Stone, IAEA, INDC(NDS)-0833, 2021).", "At Ir the calculation gives a contact hyperfine field of −16.5 T, counted as positive along the crystal's net spin moment.", "By Löwdin's projections in the DFT code, Ir's d orbitals hold 8.03 electrons, and dxy + dx²−y² − (dxz + dyz)/2 − dz² is +0.01, with z along the axis of Vzz. These counts move charge from anions to cations, so they compare only between sites with like neighbours, and to about 0.03 electron. A positive imbalance makes Vzz more positive, but uneven p orbitals, which aren't counted, often outweigh it.", "The isomer shift is against Ir metal, from the density at the nucleus by a straight line that is fitted to the measured shifts of 7 sites. So few sites make the known error itself unsure, and five of them are complex ions, which we calculated in salts of our own choice."]}, "run_times": {"this_property": ["r²SCAN single point with electric field gradients (8 atoms, 3,920 k-points, spin-polarised): 8.5 min on 4 vCPUs (Intel Xeon).", "r²SCAN single point with electric field gradients on a coarser k-mesh as a check (8 atoms, 1,792 k-points, spin-polarised): 3.9 min on 4 vCPUs (Intel Xeon).", "r²SCAN single point (8 atoms, 864 k-points, spin-polarised): 85 s on 4 vCPUs (AMD EPYC).", "Together these used 55 vCPU-minutes."]}}